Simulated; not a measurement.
{"formula": "C14H14CuN8O12", "space_group": "P-1", "property": "orbital make-up of the electronic states", "method": {"name": "r²SCAN+rVV10, with Löwdin's projections of the states", "program": "our DFT code", "known_error": "In our tests on 61 crystals, our DFT code and VASP agreed within 0.05 eV on a centre and 1 point on a share nine times in ten, but another choice of orbitals often changes a share by 10 to 60% of itself, and typically moves a centre by 0.1 eV, or by 0.3 for an early metal's d and 0.7 for a metal's p."}, "notes": ["Our DFT code projects the states on free atoms' orbitals, made orthogonal by Löwdin's method, and our own script averages over energy, so counts and shares are approximate.", "A shell's centre is the mean energy of the middle 80% of its filled states, over all its element's atoms, and its marks are the means around their 10% and 90% points. Its count includes its share of the bonds, so a formally empty shell has one too.", "Energies are from the valence-band top, and states are counted down to −12 eV. A shell may have gaps between its marks, so its centre is a mean and needn't be a level. Weight in a distant band can pull a mark far out, and the centre too.", "The shares of the highest filled and the lowest empty state are means over any states that are degenerate with them. Those within 0.3 eV can differ, since a flatter band nearby can outweigh that state.", "The rest of the states lies in shells that aren't named, such as most elements' outer s, or in no orbital, as between the atoms. Most metals' empty p shells aren't projected on, so their neighbours' counts and shares take in part of that weight.", "The remaining notes are on the crystal's structure and ground state.", "Without a U, the gap in r²SCAN+rVV10 of a compound with moments on an open d shell can be several times too narrow.", "r²SCAN+rVV10 can choose the wrong magnetic order, or give one to a crystal that really has none."], "caution": "Some of these results are doubtful; see the notes after them.", "structure": {"cell": {"a": 6.998, "b": 7.925, "c": 8.911, "alpha": 71.21, "beta": 80.53, "gamma": 86.91}, "sites": [["Cu", "1a", 0, 0, 0], ["C", "2i", 0.1667, 0.7489, 0.8427], ["C", "2i", 0.1646, 0.18, 0.5606], ["C", "2i", 0.1758, 0.0036, 0.655], ["C", "2i", 0.2332, 0.2159, 0.3975], ["C", "2i", 0.2539, 0.8736, 0.5841], ["C", "2i", 0.3119, 0.0876, 0.327], ["C", "2i", 0.324, 0.9126, 0.4216], ["O", "2i", 0.1424, 0.5099, 0.352], ["O", "2i", 0.1601, 0.3001, 0.8782], ["O", "2i", 0.1832, 0.8511, 0.1366], ["O", "2i", 0.276, 0.4307, 0.1481], ["O", "2i", 0.4232, 0.1483, 0.9219], ["O", "2i", 0.4329, 0.3978, 0.7257], ["N", "2i", 0.1232, 0.919, 0.8186], ["N", "2i", 0.2171, 0.3967, 0.2922], ["N", "2i", 0.2434, 0.7154, 0.7064], ["N", "2i", 0.3389, 0.2825, 0.8425], ["H", "2i", 0.1069, 0.2854, 0.6074], ["H", "2i", 0.1456, 0.6457, 0.9576], ["H", "2i", 0.1562, 0.7263, 0.2001], ["H", "2i", 0.298, 0.593, 0.7009], ["H", "2i", 0.3243, 0.8611, 0.1022], ["H", "2i", 0.3593, 0.1268, 0.1987], ["H", "2i", 0.383, 0.8094, 0.3719]], "relaxed_in": "r²SCAN+rVV10", "starting_structure": "a measured one from the Crystallography Open Database"}, "values": {"filled_shells": {"Cu 3d": {"electrons_per_atom": 9.2, "centre_eV": -1.92, "lower_mark_eV": -4.5, "upper_mark_eV": -0.5}, "C 2p": {"electrons_per_atom": 2.6, "centre_eV": -5.03, "lower_mark_eV": -9.7, "upper_mark_eV": -0.8}, "O 2p": {"electrons_per_atom": 4.5, "centre_eV": -3.73, "lower_mark_eV": -8.4, "upper_mark_eV": -1.1}, "N 2p": {"electrons_per_atom": 2.7, "centre_eV": -6.42, "lower_mark_eV": -9.7, "upper_mark_eV": -1.9}, "H 1s": {"electrons_per_atom": 0.6, "centre_eV": -6.82, "lower_mark_eV": -10.5, "upper_mark_eV": -3.7}}, "shares_within_0.3_eV_of_the_valence_band_top_percent": {"O 2p": 48, "Cu 3d": 27, "C 2p": 14, "N 2p": 8, "the rest": 3}, "shares_within_0.3_eV_of_the_conduction_band_bottom_percent": {"Cu 3d": 64, "O 2p": 12, "N 2p": 11, "C 2p": 2, "H 1s": 1, "the rest": 10}, "shares_of_the_highest_filled_state_percent": {"O 2p": 50, "Cu 3d": 44, "N 2p": 2, "C 2p": 1, "the rest": 3}, "shares_of_the_lowest_empty_state_percent": {"Cu 3d": 64, "O 2p": 12, "N 2p": 11, "C 2p": 2, "H 1s": 1, "the rest": 10}, "other_spins_edge_below_the_valence_band_top_eV": 0.14, "other_spins_edge_above_the_conduction_band_bottom_eV": 0.42, "top_and_bottom_have_opposite_spins": false}, "ground_state": {"method": "r²SCAN+rVV10", "program": "our DFT code", "energy_above_hull_meV_per_atom": 437, "magnetic_order": "ferromagnetic", "kind_of_order_is_decided_in_this_method": false}, "notes_on_the_results": {"notes": ["What a shell has below the lowest energy that is counted, as in the 2s bands of N, O and F, is left out, so its count can be short. That limit may run through a band here, so the marks and centres of H 1s may depend on it.", "The remaining notes are on the crystal's structure and ground state.", "Its volume ends 7% smaller than in the measured structure from which it began. The calculation leaves out thermal and zero-point expansion.", "The magnetic order is undecided, since the lowest states are too close to rank with confidence."]}, "run_times": {"this_property": ["Our DFT code, r²SCAN+rVV10 single point with density of states (49 atoms, 48 k-points, 448-point k-mesh for the density of states, spin-polarised): 7.6 min on 16 vCPUs (Intel Xeon)."]}}